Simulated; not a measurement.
{"formula": "CaAlGe", "space_group": "P-6m2", "property": "electric field gradients and quadrupole couplings", "method": {"name": "r²SCAN", "program": "dft", "known_error": "In our tests on 74 crystals, 83 quadrupole couplings of various elements lay typically 10% from the measured ones, and within 25% four times in five, though small ones can be far off."}, "notes": ["The gradients are for atoms at rest. Vzz is the tensor's principal value of largest size. A coupling is the size of eQVzz/h, for the isotope's tabulated quadrupole moment Q (Stone, IAEA, INDC(NDS)-0833, 2021)."], "caution": "Some of these results are doubtful; see the notes after them.", "structure": {"cell": {"a": 4.231, "c": 4.417}, "sites": [["Ca", "1a", 0, 0, 0], ["Al", "1d", "1/3", "2/3", 0.5], ["Ge", "1f", "2/3", "1/3", 0.5]], "relaxed_in": "r²SCAN", "starting_structure": "a calculated one from the Alexandria database"}, "values": {"sites": {"Ca": {"Vzz_1e21_V_per_m2": 0.79, "asymmetry": 0.0, "isotope": "43Ca", "quadrupole_coupling_size_MHz": 0.779, "highest_NQR_line_MHz": 0.167}, "Al": {"Vzz_1e21_V_per_m2": 0.48, "asymmetry": 0.0, "Vzz_axis": "along c", "isotope": "27Al", "quadrupole_coupling_size_MHz": 1.71, "highest_NQR_line_MHz": 0.512}, "Ge": {"Vzz_1e21_V_per_m2": -0.33, "asymmetry": 0.0, "isotope": "73Ge", "quadrupole_coupling_size_MHz": 1.54, "highest_NQR_line_MHz": 0.257}}}, "ground_state": {"method": "r²SCAN", "program": "dft", "energy_above_hull_meV_per_atom": 42, "magnetic_order": "none"}, "notes_on_the_results": {"notes": ["By Löwdin's projections, Al's p orbital along the axis of Vzz holds 0.90 electrons, and the two across it 0.69 each on average. These counts move charge from anions to cations, so they compare only between sites with like neighbours, and to about 0.03 electron. In our tests such counts followed large changes of a gradient, but not always those of about 10%.", "At Ca and Ge, a coarser mesh of k-points may change the gradient by up to a quarter, or by 0.04 × 10²¹ V/m² where it is small.", "The remaining notes are on the crystal's structure and ground state.", "Another structure of this formula, one built by analogy with a form of CaGaGe, in space group P6_3/mmc, lies 24 meV per atom below the crystal."]}, "run_times": {"this_property": ["r²SCAN single point with electric field gradients (3 atoms, 16,900 k-points): 19 s on 16 vCPUs (Intel Xeon).", "r²SCAN single point with electric field gradients (3 atoms, 19×19×19 k-mesh): 28 s on 4 vCPUs (Intel Xeon).", "r²SCAN single point (3 atoms, 3,840 k-points): 25 s on 4 vCPUs (Intel Xeon).", "Together these used 8.6 vCPU-minutes."]}}